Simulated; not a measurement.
{"formula": "AlP3O9", "space_group": "Cc", "property": "elastic stiffness", "method": {"name": "r²SCAN, from the stresses under strains of about 1% with the atoms relaxed, at 0 K", "program": "dft", "known_error": "In our tests of r²SCAN on semiconductors and insulators without moments, the bulk modulus was typically 6% from the measured one (167 crystals), and the shear modulus 4%, mostly too high (57)."}, "notes": ["The constants are the independent ones, in Voigt's notation, with x along a and y in the plane of a and b.", "The first three moduli are a polycrystal's, as Hill's means of Reuss's and Voigt's bounds, and they give the sound speeds and the Debye temperature. The hydrostatic bulk modulus is a single crystal's, in the limit of zero pressure. The minimum conductivity is Cahill's estimate of what vibrations alone would carry in the same solid fully disordered, at high temperature, and isn't the crystal's.", "An elastically stable crystal can still have unstable vibrations.", "The remaining notes are on the crystal's structure and ground state.", "A crystal with this formula and space group has been made, but this one began from another, predicted structure, and needn't have the same arrangement of atoms.", "The gap in r²SCAN is typically 20 to 30% too narrow, by our tests."], "values": {"bulk_modulus_GPa": 75.9, "shear_modulus_GPa": 65.0, "young_modulus_GPa": 152, "poisson_ratio": 0.17, "elastically_stable": true, "elastic_constants_GPa": {"C11": 162, "C12": 44.0, "C13": 19.1, "C22": 174, "C23": 48.0, "C33": 137, "C44": 56.3, "C55": 71.6, "C66": 83.1, "C15": -19.0, "C25": -4.2, "C35": 0.9, "C46": -0.3}, "density_g_per_cm3": 2.88, "hydrostatic_bulk_modulus_GPa": 74.5, "bulk_modulus_bounds_GPa": [74.5, 77.3], "shear_modulus_bounds_GPa": [63.6, 66.3], "universal_anisotropy_index": 0.25, "bulk_over_shear_modulus": 1.17, "young_moduli_along_x_y_z_GPa": [146, 148, 123], "linear_compressibilities_along_x_y_z_per_TPa": [4.85, 3.03, 5.55], "longitudinal_sound_speed_km_per_s": 7.51, "transverse_sound_speed_km_per_s": 4.75, "mean_sound_speed_km_per_s": 5.22, "debye_temperature_K": 685, "minimum_lattice_thermal_conductivity_W_per_m_K": 1.8}, "measured": ["Measured on Al(PO3)3 (phase not stated): density 2.78 g/cm³ (298 K)."], "structure": {"cell": {"a": 12.877, "b": 6.328, "c": 9.251, "beta": 126.28}, "sites": [["Al", "4a", 0, 0.2403, 0], ["P", "4a", 0.133, 0.1017, 0.8203], ["P", "4a", 0.2439, 0.4596, 0.7402], ["P", "4a", 0.3652, 0.0895, 0.6772], ["O", "4a", 0.0253, 0.1203, 0.837], ["O", "4a", 0.1094, 0.0323, 0.1719], ["O", "4a", 0.1476, 0.4017, 0.0905], ["O", "4a", 0.171, 0.3312, 0.8008], ["O", "4a", 0.2623, 0.0386, 0.0041], ["O", "4a", 0.2851, 0.2933, 0.6552], ["O", "4a", 0.3576, 0.4392, 0.4027], ["O", "4a", 0.4011, 0.0322, 0.3383], ["O", "4a", 0.4703, 0.1514, 0.6628]], "relaxed_in": "r²SCAN", "starting_structure": "a calculated one from the Alexandria database"}, "ground_state": {"method": "r²SCAN", "program": "dft", "energy_above_hull_meV_per_atom": 12, "magnetic_order": "none"}, "notes_on_the_results": {"notes": ["The remaining notes are on the crystal's structure and ground state.", "The crystal lies 12 meV per atom above another structure of this formula, a measured one (COD 2225399) in space group P2_1/c."]}, "run_times": {"this_property": ["r²SCAN relaxation in a fixed cell for the elastic constants, 9 runs (26 atoms, 72 k-points): from 20 s (4 steps) to 75 s (7 steps) on 16 vCPUs (Intel Xeon), summing to 7.4 min."]}}